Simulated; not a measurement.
{"material": "Au in Ru", "family": "solutes and basal stacking faults in ruthenium and titanium", "design": {"metal": "Ru", "solute": "Au"}, "subject": "A solute's effect on the basal stacking fault I₂ of an hcp metal", "method": "The DFT code: r²SCAN with PAW at 420 eV and Gaussian smearing of 0.2 eV, extrapolated to none. Periodic stacks of six basal layers of four atoms, with and without the intrinsic fault I₂, have their atoms relaxed in a fixed cell, on a mesh of 17×17×6 k-points in Ru and 15×15×6 in Ti. A solute's volume comes from the stress in a crystal of 96 atoms, which the learned potential PET-OMat (for Ru) or PET-MAD (for Ti) relaxes first. V, Cr, Mn, Fe and Co are given a starting spin. If that potential finds that a rattle lowers any stack with the solute, all four start from its rattled minima, on a coarser mesh.", "check_against_measurements": {"summary": "No measured slope was found for any hcp metal, so the checks are on others. Five solutes' slopes in Cu and Ag were off by 60% of their size, and the ratio between two pure fcc metals' faults by about 30%. A sixth slope, of Mg in Al (Kritzinger 1967), whose measured change is within its own error, was missed by 36 mJ/m² for each at.%. The one hcp metal with a measured fault, Co, came out with the wrong sign (−75 mJ/m², against 27, Korner 1983), and so isn't offered.", "properties": {"slope of the stacking-fault energy": {"bar": "unchecked", "least_change_taken_as_resolved": "20 mJ/m² per at.%"}}}, "limits": "All is at 0 K. The solute takes the place of a metal atom and lies at random, so it doesn't gather at the fault, and whether it would dissolve or precipitate isn't tested. Each solute has six images of itself two bond lengths away in its layer, with their spins parallel, and the slope is that between 0 and 4.2 at.%. A solute with spin starts from one state in each cell, and no lower one is sought.", "values": [{"property": "volume that one dissolved atom adds", "value": 3.464, "unit": "Å³"}, {"property": "stacking-fault energy of the pure metal", "value": 702.062, "unit": "mJ/m²"}, {"property": "slope of the stacking-fault energy", "value": -38.531, "unit": "mJ/m² per at.%"}], "report": "Ru is hcp here, with a = 2.704 Å, c = 4.262 Å and a bulk modulus of 339 GPa.\nIn the grain, Au (in place of one Ru, 12 neighbours at 2.69–2.74 Å and the next at 3.78) changes the volume by +3.46 Å³, or +26% of one Ru atom's. The learned potential PET-OMat relaxed that cell, and r²SCAN relaxed it further.\nAt 0 K, the intrinsic stacking fault of pure Ru costs 702.1 mJ/m². With Au as a quarter of the first, second or third layer from the fault, it costs 343.8, 571.3 or 709.5. Their mean, 541.5, stands for a random solution of 4.2 at.%, at that solution's own volume, so each at.% changes the fault's energy by -38.53 mJ/m².", "cells": [{"cell": "clean grain", "k_mesh": [5, 5, 5], "energy_eV": -565507.420461315, "stress_GPa": [[-0.1759, 0.0, -0.0], [0.0, -0.1759, -0.0], [-0.0, -0.0, -0.1115]], "total_site_moment_bohr_magnetons": 0.0, "start_made_by": "the ideal lattice", "start_angstrom": {"symbols": ["Ru", "Ru", "Ru", "Ru", "Ru", "Ru", "Ru", "Ru", "Ru", "Ru", "Ru", "Ru", "Ru", "Ru", "Ru", "Ru", "Ru", "Ru", "Ru", "Ru", "Ru", "Ru", "Ru", "Ru", "Ru", "Ru", "Ru", "Ru", "Ru", "Ru", "Ru", "Ru", "Ru", "Ru", "Ru", "Ru", "Ru", "Ru", "Ru", "Ru", "Ru", "Ru", "Ru", "Ru", "Ru", "Ru", "Ru", "Ru", "Ru", "Ru", "Ru", "Ru", "Ru", "Ru", "Ru", "Ru", "Ru", "Ru", "Ru", "Ru", "Ru", "Ru", "Ru", "Ru", "Ru", "Ru", "Ru", "Ru", "Ru", "Ru", "Ru", "Ru", "Ru", "Ru", "Ru", "Ru", "Ru", "Ru", "Ru", "Ru", "Ru", "Ru", "Ru", "Ru", "Ru", "Ru", "Ru", "Ru", "Ru", "Ru", "Ru", "Ru", "Ru", "Ru", "Ru", "Ru"], "cell": [[10.8148, 0.0, 0.0], [-5.4074, 9.365892, 0.0], [0.0, 0.0, 12.7848]], "positions": [[0.0, 0.0, 0.0], [0.0, 1.560982, 2.1308], [0.0, 0.0, 4.2616], [0.0, 1.560982, 6.3924], [0.0, 0.0, 8.5232], [0.0, 1.560982, 10.654], [-1.35185, 2.341473, 0.0], [-1.35185, 3.902455, 2.1308], [-1.35185, 2.341473, 4.2616], [-1.35185, 3.902455, 6.3924], [-1.35185, 2.341473, 8.5232], [-1.35185, 3.902455, 10.654], [-2.7037, 4.682946, 0.0], [-2.7037, 6.243928, 2.1308], [-2.7037, 4.682946, 4.2616], [-2.7037, 6.243928, 6.3924], [-2.7037, 4.682946, 8.5232], [-2.7037, 6.243928, 10.654], [-4.05555, 7.024419, 0.0], [-4.05555, 8.585401, 2.1308], [-4.05555, 7.024419, 4.2616], [-4.05555, 8.585401, 6.3924], [-4.05555, 7.024419, 8.5232], [-4.05555, 8.585401, 10.654], [2.7037, 0.0, 0.0], [2.7037, 1.560982, 2.1308], [2.7037, 0.0, 4.2616], [2.7037, 1.560982, 6.3924], [2.7037, 0.0, 8.5232], [2.7037, 1.560982, 10.654], [1.35185, 2.341473, 0.0], [1.35185, 3.902455, 2.1308], [1.35185, 2.341473, 4.2616], [1.35185, 3.902455, 6.3924], [1.35185, 2.341473, 8.5232], [1.35185, 3.902455, 10.654], [0.0, 4.682946, 0.0], [0.0, 6.243928, 2.1308], [0.0, 4.682946, 4.2616], [0.0, 6.243928, 6.3924], [0.0, 4.682946, 8.5232], [0.0, 6.243928, 10.654], [-1.35185, 7.024419, 0.0], [-1.35185, 8.585401, 2.1308], [-1.35185, 7.024419, 4.2616], [-1.35185, 8.585401, 6.3924], [-1.35185, 7.024419, 8.5232], [-1.35185, 8.585401, 10.654], [5.4074, 0.0, 0.0], [5.4074, 1.560982, 2.1308], [5.4074, 0.0, 4.2616], [5.4074, 1.560982, 6.3924], [5.4074, 0.0, 8.5232], [5.4074, 1.560982, 10.654], [4.05555, 2.341473, 0.0], [4.05555, 3.902455, 2.1308], [4.05555, 2.341473, 4.2616], [4.05555, 3.902455, 6.3924], [4.05555, 2.341473, 8.5232], [4.05555, 3.902455, 10.654], [2.7037, 4.682946, 0.0], [2.7037, 6.243928, 2.1308], [2.7037, 4.682946, 4.2616], [2.7037, 6.243928, 6.3924], [2.7037, 4.682946, 8.5232], [2.7037, 6.243928, 10.654], [1.35185, 7.024419, 0.0], [1.35185, 8.585401, 2.1308], [1.35185, 7.024419, 4.2616], [1.35185, 8.585401, 6.3924], [1.35185, 7.024419, 8.5232], [1.35185, 8.585401, 10.654], [8.1111, 0.0, 0.0], [8.1111, 1.560982, 2.1308], [8.1111, 0.0, 4.2616], [8.1111, 1.560982, 6.3924], [8.1111, 0.0, 8.5232], [8.1111, 1.560982, 10.654], [6.75925, 2.341473, 0.0], [6.75925, 3.902455, 2.1308], [6.75925, 2.341473, 4.2616], [6.75925, 3.902455, 6.3924], [6.75925, 2.341473, 8.5232], [6.75925, 3.902455, 10.654], [5.4074, 4.682946, 0.0], [5.4074, 6.243928, 2.1308], [5.4074, 4.682946, 4.2616], [5.4074, 6.243928, 6.3924], [5.4074, 4.682946, 8.5232], [5.4074, 6.243928, 10.654], [4.05555, 7.024419, 0.0], [4.05555, 8.585401, 2.1308], [4.05555, 7.024419, 4.2616], [4.05555, 8.585401, 6.3924], [4.05555, 7.024419, 8.5232], [4.05555, 8.585401, 10.654]]}, "relaxed_by_dft_angstrom": {"symbols": ["Ru", "Ru", "Ru", "Ru", "Ru", "Ru", "Ru", "Ru", "Ru", "Ru", "Ru", "Ru", "Ru", "Ru", "Ru", "Ru", "Ru", "Ru", "Ru", "Ru", "Ru", "Ru", "Ru", "Ru", "Ru", "Ru", "Ru", "Ru", "Ru", "Ru", "Ru", "Ru", "Ru", "Ru", "Ru", "Ru", "Ru", "Ru", "Ru", "Ru", "Ru", "Ru", "Ru", "Ru", "Ru", "Ru", "Ru", "Ru", "Ru", "Ru", "Ru", "Ru", "Ru", "Ru", "Ru", "Ru", "Ru", "Ru", "Ru", "Ru", "Ru", "Ru", "Ru", "Ru", "Ru", "Ru", "Ru", "Ru", "Ru", "Ru", "Ru", "Ru", "Ru", "Ru", "Ru", "Ru", "Ru", "Ru", "Ru", "Ru", "Ru", "Ru", "Ru", "Ru", "Ru", "Ru", "Ru", "Ru", "Ru", "Ru", "Ru", "Ru", "Ru", "Ru", "Ru", "Ru"], "cell": [[10.8148, 0.0, 0.0], [-5.4074, 9.365892, 0.0], [0.0, 0.0, 12.7848]], "positions": [[-0.0, -0.0, -0.0], [0.0, 1.560982, 2.1308], [-0.0, -0.0, 4.2616], [0.0, 1.560982, 6.3924], [-0.0, -0.0, 8.5232], [0.0, 1.560982, 10.654], [-1.35185, 2.341473, -0.0], [-1.35185, 3.902455, 2.1308], [-1.35185, 2.341473, 4.2616], [-1.35185, 3.902455, 6.3924], [-1.35185, 2.341473, 8.5232], [-1.35185, 3.902455, 10.654], [-2.7037, 4.682946, -0.0], [-2.7037, 6.243928, 2.1308], [-2.7037, 4.682946, 4.2616], [-2.7037, 6.243928, 6.3924], [-2.7037, 4.682946, 8.5232], [-2.7037, 6.243928, 10.654], [-4.05555, 7.024419, -0.0], [-4.05555, 8.585401, 2.1308], [-4.05555, 7.024419, 4.2616], [-4.05555, 8.585401, 6.3924], [-4.05555, 7.024419, 8.5232], [-4.05555, 8.585401, 10.654], [2.7037, -0.0, -0.0], [2.7037, 1.560982, 2.1308], [2.7037, -0.0, 4.2616], [2.7037, 1.560982, 6.3924], [2.7037, -0.0, 8.5232], [2.7037, 1.560982, 10.654], [1.35185, 2.341473, -0.0], [1.35185, 3.902455, 2.1308], [1.35185, 2.341473, 4.2616], [1.35185, 3.902455, 6.3924], [1.35185, 2.341473, 8.5232], [1.35185, 3.902455, 10.654], [-0.0, 4.682946, -0.0], [0.0, 6.243928, 2.1308], [-0.0, 4.682946, 4.2616], [0.0, 6.243928, 6.3924], [-0.0, 4.682946, 8.5232], [0.0, 6.243928, 10.654], [-1.35185, 7.024419, -0.0], [-1.35185, 8.585401, 2.1308], [-1.35185, 7.024419, 4.2616], [-1.35185, 8.585401, 6.3924], [-1.35185, 7.024419, 8.5232], [-1.35185, 8.585401, 10.654], [5.4074, -0.0, -0.0], [5.4074, 1.560982, 2.1308], [5.4074, -0.0, 4.2616], [5.4074, 1.560982, 6.3924], [5.4074, -0.0, 8.5232], [5.4074, 1.560982, 10.654], [4.05555, 2.341473, -0.0], [4.05555, 3.902455, 2.1308], [4.05555, 2.341473, 4.2616], [4.05555, 3.902455, 6.3924], [4.05555, 2.341473, 8.5232], [4.05555, 3.902455, 10.654], [2.7037, 4.682946, -0.0], [2.7037, 6.243928, 2.1308], [2.7037, 4.682946, 4.2616], [2.7037, 6.243928, 6.3924], [2.7037, 4.682946, 8.5232], [2.7037, 6.243928, 10.654], [1.35185, 7.024419, -0.0], [1.35185, 8.585401, 2.1308], [1.35185, 7.024419, 4.2616], [1.35185, 8.585401, 6.3924], [1.35185, 7.024419, 8.5232], [1.35185, 8.585401, 10.654], [8.1111, -0.0, -0.0], [8.1111, 1.560982, 2.1308], [8.1111, -0.0, 4.2616], [8.1111, 1.560982, 6.3924], [8.1111, -0.0, 8.5232], [8.1111, 1.560982, 10.654], [6.75925, 2.341473, -0.0], [6.75925, 3.902455, 2.1308], [6.75925, 2.341473, 4.2616], [6.75925, 3.902455, 6.3924], [6.75925, 2.341473, 8.5232], [6.75925, 3.902455, 10.654], [5.4074, 4.682946, -0.0], [5.4074, 6.243928, 2.1308], [5.4074, 4.682946, 4.2616], [5.4074, 6.243928, 6.3924], [5.4074, 4.682946, 8.5232], [5.4074, 6.243928, 10.654], [4.05555, 7.024419, -0.0], [4.05555, 8.585401, 2.1308], [4.05555, 7.024419, 4.2616], [4.05555, 8.585401, 6.3924], [4.05555, 7.024419, 8.5232], [4.05555, 8.585401, 10.654]]}}, {"cell": "grain with one Au", "site": "in place of one Ru, 12 neighbours at 2.69–2.74 Å and the next at 3.78", "energy_from_the_grain_eV": 0.0, "k_mesh": [5, 5, 5], "energy_eV": -572778.7942059796, "stress_GPa": [[-0.9862, 0.0, -0.0], [0.0, -0.9862, -0.0], [-0.0, -0.0, -1.2103]], "total_site_moment_bohr_magnetons": 0.0, "start_made_by": "relaxation in the learned potential PET-OMat", "start_angstrom": {"symbols": ["Au", "Ru", "Ru", "Ru", "Ru", "Ru", "Ru", "Ru", "Ru", "Ru", "Ru", "Ru", "Ru", "Ru", "Ru", "Ru", "Ru", "Ru", "Ru", "Ru", "Ru", "Ru", "Ru", "Ru", "Ru", "Ru", "Ru", "Ru", "Ru", "Ru", "Ru", "Ru", "Ru", "Ru", "Ru", "Ru", "Ru", "Ru", "Ru", "Ru", "Ru", "Ru", "Ru", "Ru", "Ru", "Ru", "Ru", "Ru", "Ru", "Ru", "Ru", "Ru", "Ru", "Ru", "Ru", "Ru", "Ru", "Ru", "Ru", "Ru", "Ru", "Ru", "Ru", "Ru", "Ru", "Ru", "Ru", "Ru", "Ru", "Ru", "Ru", "Ru", "Ru", "Ru", "Ru", "Ru", "Ru", "Ru", "Ru", "Ru", "Ru", "Ru", "Ru", "Ru", "Ru", "Ru", "Ru", "Ru", "Ru", "Ru", "Ru", "Ru", "Ru", "Ru", "Ru", "Ru"], "cell": [[10.8148, 0.0, 0.0], [-5.4074, 9.365892, 0.0], [0.0, 0.0, 12.7848]], "positions": [[0.000944, 0.003896, 0.004883], [0.000944, 1.588648, 2.187055], [0.000944, 0.003896, 4.270401], [0.000944, 1.565379, 6.397283], [0.000944, 0.003896, 8.524165], [0.000944, 1.588648, 10.607512], [-1.372555, 2.382557, 0.004883], [-1.352825, 3.910756, 2.143174], [-1.354414, 2.349912, 4.272333], [-1.350798, 3.908196, 6.397283], [-1.354414, 2.349912, 8.522234], [-1.352825, 3.910756, 10.651392], [-2.697295, 4.689995, 0.004883], [-2.699901, 6.24396, 2.143174], [-2.703104, 4.686642, 4.269542], [-2.701105, 6.246996, 6.397283], [-2.703104, 4.686642, 8.525024], [-2.699901, 6.24396, 10.651392], [-4.033225, 6.990973, 0.004883], [-4.034021, 8.577413, 2.187055], [-4.052426, 7.023007, 4.272333], [-4.054172, 8.589047, 6.397283], [-4.052426, 7.023007, 8.522234], [-4.034021, 8.577413, 10.607512], [2.747674, 0.004051, 0.004883], [2.704211, 1.564628, 2.13548], [2.710331, 0.004663, 4.272333], [2.70523, 1.565217, 6.397283], [2.710331, 0.004663, 8.522234], [2.704211, 1.564628, 10.659086], [1.374443, 2.382557, 0.004883], [1.354713, 3.910756, 2.143174], [1.356302, 2.349912, 4.272333], [1.352686, 3.908196, 6.397283], [1.356302, 2.349912, 8.522234], [1.354713, 3.910756, 10.651392], [0.000944, 4.685977, 0.004883], [0.000944, 6.247824, 2.13598], [0.000944, 4.689893, 4.266858], [0.000944, 6.247824, 6.397283], [0.000944, 4.689893, 8.527709], [0.000944, 6.247824, 10.658586], [-1.351655, 7.028748, 0.004883], [-1.346132, 8.588757, 2.143174], [-1.348264, 7.02679, 4.266858], [-1.349363, 8.588282, 6.397283], [-1.348264, 7.02679, 8.527709], [-1.346132, 8.588757, 10.651392], [5.408344, -0.002409, 0.004883], [5.408344, 1.565934, 2.13964], [5.408344, 0.004298, 4.269542], [5.408344, 1.566361, 6.397283], [5.408344, 0.004298, 8.525024], [5.408344, 1.565934, 10.654926], [4.057063, 2.345698, 0.004883], [4.057408, 3.905824, 2.13964], [4.054887, 2.344441, 4.26692], [4.057778, 3.90561, 6.397283], [4.054887, 2.344441, 8.527646], [4.057408, 3.905824, 10.654926], [2.699183, 4.689995, 0.004883], [2.701789, 6.24396, 2.143174], [2.704992, 4.686642, 4.269542], [2.702993, 6.246996, 6.397283], [2.704992, 4.686642, 8.525024], [2.701789, 6.24396, 10.651392], [1.353543, 7.028748, 0.004883], [1.34802, 8.588757, 2.143174], [1.350152, 7.02679, 4.266858], [1.351251, 8.588282, 6.397283], [1.350152, 7.02679, 8.527709], [1.34802, 8.588757, 10.651392], [8.069014, 0.004051, 0.004883], [8.112477, 1.564628, 2.13548], [8.106357, 0.004663, 4.272333], [8.111458, 1.565217, 6.397283], [8.106357, 0.004663, 8.522234], [8.112477, 1.564628, 10.659086], [6.759625, 2.345698, 0.004883], [6.75928, 3.905824, 2.13964], [6.761801, 2.344441, 4.26692], [6.75891, 3.90561, 6.397283], [6.761801, 2.344441, 8.527646], [6.75928, 3.905824, 10.654926], [5.408344, 4.686186, 0.004883], [5.408344, 6.248325, 2.13548], [5.408344, 4.688698, 4.26692], [5.408344, 6.247148, 6.397283], [5.408344, 4.688698, 8.527646], [5.408344, 6.248325, 10.659086], [4.035113, 6.990973, 0.004883], [4.035909, 8.577413, 2.187055], [4.054314, 7.023007, 4.272333], [4.056061, 8.589047, 6.397283], [4.054314, 7.023007, 8.522234], [4.035909, 8.577413, 10.607512]]}, "relaxed_by_dft_angstrom": {"symbols": ["Au", "Ru", "Ru", "Ru", "Ru", "Ru", "Ru", "Ru", "Ru", "Ru", "Ru", "Ru", "Ru", "Ru", "Ru", "Ru", "Ru", "Ru", "Ru", "Ru", "Ru", "Ru", "Ru", "Ru", "Ru", "Ru", "Ru", "Ru", "Ru", "Ru", "Ru", "Ru", "Ru", "Ru", "Ru", "Ru", "Ru", "Ru", "Ru", "Ru", "Ru", "Ru", "Ru", "Ru", "Ru", "Ru", "Ru", "Ru", "Ru", "Ru", "Ru", "Ru", "Ru", "Ru", "Ru", "Ru", "Ru", "Ru", "Ru", "Ru", "Ru", "Ru", "Ru", "Ru", "Ru", "Ru", "Ru", "Ru", "Ru", "Ru", "Ru", "Ru", "Ru", "Ru", "Ru", "Ru", "Ru", "Ru", "Ru", "Ru", "Ru", "Ru", "Ru", "Ru", "Ru", "Ru", "Ru", "Ru", "Ru", "Ru", "Ru", "Ru", "Ru", "Ru", "Ru", "Ru"], "cell": [[10.8148, 0.0, 0.0], [-5.4074, 9.365892, 0.0], [0.0, 0.0, 12.7848]], "positions": [[0.000944, 0.003896, 0.004883], [0.000944, 1.587709, 2.18516], [0.000944, 0.003896, 4.275177], [0.000944, 1.566641, 6.397283], [0.000944, 0.003896, 8.51939], [0.000944, 1.587709, 10.609406], [-1.367358, 2.379476, 0.004883], [-1.354027, 3.909922, 2.141007], [-1.353328, 2.3501, 4.269774], [-1.351427, 3.906754, 6.397283], [-1.353328, 2.3501, 8.524793], [-1.354027, 3.909922, 10.653559], [-2.700042, 4.688409, 0.004883], [-2.701224, 6.243336, 2.141007], [-2.703765, 4.68626, 4.268194], [-2.702667, 6.247172, 6.397283], [-2.703765, 4.68626, 8.526372], [-2.701224, 6.243336, 10.653559], [-4.033295, 6.997015, 0.004883], [-4.034834, 8.577882, 2.18516], [-4.05172, 7.023853, 4.269774], [-4.05308, 8.588416, 6.397283], [-4.05172, 7.023853, 8.524793], [-4.034834, 8.577882, 10.609406], [2.742407, 0.001091, 0.004883], [2.704803, 1.56497, 2.134261], [2.709952, 0.003629, 4.269774], [2.705978, 1.565649, 6.397283], [2.709952, 0.003629, 8.524793], [2.704803, 1.56497, 10.660306], [1.369246, 2.379476, 0.004883], [1.355915, 3.909922, 2.141007], [1.355216, 2.3501, 4.269774], [1.353315, 3.906754, 6.397283], [1.355216, 2.3501, 8.524793], [1.355915, 3.909922, 10.653559], [0.000944, 4.684665, 0.004883], [0.000944, 6.247824, 2.136658], [0.000944, 4.687622, 4.265169], [0.000944, 6.247824, 6.397283], [0.000944, 4.687622, 8.529397], [0.000944, 6.247824, 10.657908], [-1.352792, 7.029404, 0.004883], [-1.346253, 8.590215, 2.141007], [-1.350231, 7.027925, 4.265169], [-1.350297, 8.589547, 6.397283], [-1.350231, 7.027925, 8.529397], [-1.346253, 8.590215, 10.653559], [5.408344, 0.000763, 0.004883], [5.408344, 1.564852, 2.138173], [5.408344, 0.005061, 4.268194], [5.408344, 1.566013, 6.397283], [5.408344, 0.005061, 8.526372], [5.408344, 1.564852, 10.656394], [4.056168, 2.345181, 0.004883], [4.056471, 3.906365, 2.138173], [4.054657, 2.344309, 4.265178], [4.057476, 3.905784, 6.397283], [4.054657, 2.344309, 8.529389], [4.056471, 3.906365, 10.656394], [2.70193, 4.688409, 0.004883], [2.703112, 6.243336, 2.141007], [2.705653, 4.68626, 4.268194], [2.704555, 6.247172, 6.397283], [2.705653, 4.68626, 8.526372], [2.703112, 6.243336, 10.653559], [1.35468, 7.029404, 0.004883], [1.348141, 8.590215, 2.141007], [1.352119, 7.027925, 4.265169], [1.352185, 8.589547, 6.397283], [1.352119, 7.027925, 8.529397], [1.348141, 8.590215, 10.653559], [8.074281, 0.001091, 0.004883], [8.111885, 1.56497, 2.134261], [8.106736, 0.003629, 4.269774], [8.11071, 1.565649, 6.397283], [8.106736, 0.003629, 8.524793], [8.111885, 1.56497, 10.660306], [6.76052, 2.345181, 0.004883], [6.760217, 3.906365, 2.138173], [6.762031, 2.344309, 4.265178], [6.759212, 3.905784, 6.397283], [6.762031, 2.344309, 8.529389], [6.760217, 3.906365, 10.656394], [5.408344, 4.687219, 0.004883], [5.408344, 6.247641, 2.134261], [5.408344, 4.688964, 4.265178], [5.408344, 6.246284, 6.397283], [5.408344, 4.688964, 8.529389], [5.408344, 6.247641, 10.660306], [4.035183, 6.997015, 0.004883], [4.036722, 8.577882, 2.18516], [4.053609, 7.023853, 4.269774], [4.054968, 8.588416, 6.397283], [4.053609, 7.023853, 8.524793], [4.036722, 8.577882, 10.609406]]}}, {"cell": "close-packed stack, pure, with no fault", "k_mesh": [17, 17, 6], "energy_eV": -141376.86864928063, "stress_GPa": [[-0.0061, -0.0, -0.0], [-0.0, -0.0061, 0.0], [-0.0, 0.0, -0.0593]], "total_site_moment_bohr_magnetons": 0.0, "start_made_by": "the ideal lattice", "start_angstrom": {"symbols": ["Ru", "Ru", "Ru", "Ru", "Ru", "Ru", "Ru", "Ru", "Ru", "Ru", "Ru", "Ru", "Ru", "Ru", "Ru", "Ru", "Ru", "Ru", "Ru", "Ru", "Ru", "Ru", "Ru", "Ru"], "cell": [[5.408, 0.0, 0.0], [2.704, 4.683465, 0.0], [0.0, 0.0, 12.786]], "positions": [[0.0, 0.0, 0.0], [6.76, 3.902888, 2.131], [1.352, 2.341733, 0.0], [5.408, 1.561155, 2.131], [2.704, 0.0, 0.0], [4.056, 3.902888, 2.131], [4.056, 2.341733, 0.0], [2.704, 1.561155, 2.131], [0.0, 0.0, 4.262], [6.76, 3.902888, 6.393], [1.352, 2.341733, 4.262], [5.408, 1.561155, 6.393], [2.704, 0.0, 4.262], [4.056, 3.902888, 6.393], [4.056, 2.341733, 4.262], [2.704, 1.561155, 6.393], [0.0, 0.0, 8.524], [6.76, 3.902888, 10.655], [1.352, 2.341733, 8.524], [5.408, 1.561155, 10.655], [2.704, 0.0, 8.524], [4.056, 3.902888, 10.655], [4.056, 2.341733, 8.524], [2.704, 1.561155, 10.655]]}, "relaxed_by_dft_angstrom": {"symbols": ["Ru", "Ru", "Ru", "Ru", "Ru", "Ru", "Ru", "Ru", "Ru", "Ru", "Ru", "Ru", "Ru", "Ru", "Ru", "Ru", "Ru", "Ru", "Ru", "Ru", "Ru", "Ru", "Ru", "Ru"], "cell": [[5.408, 0.0, 0.0], [2.704, 4.683465, 0.0], [0.0, 0.0, 12.786]], "positions": [[-0.0, 0.0, -0.0], [6.76, 3.902888, 2.131], [1.352, 2.341733, -0.0], [5.408, 1.561155, 2.131], [2.704, 0.0, -0.0], [4.056, 3.902888, 2.131], [4.056, 2.341733, -0.0], [2.704, 1.561155, 2.131], [-0.0, 0.0, 4.262], [6.76, 3.902888, 6.393], [1.352, 2.341733, 4.262], [5.408, 1.561155, 6.393], [2.704, 0.0, 4.262], [4.056, 3.902888, 6.393], [4.056, 2.341733, 4.262], [2.704, 1.561155, 6.393], [-0.0, 0.0, 8.524], [6.76, 3.902888, 10.655], [1.352, 2.341733, 8.524], [5.408, 1.561155, 10.655], [2.704, 0.0, 8.524], [4.056, 3.902888, 10.655], [4.056, 2.341733, 8.524], [2.704, 1.561155, 10.655]]}}, {"cell": "close-packed stack, pure, with a fault", "k_mesh": [17, 17, 6], "energy_eV": -141375.7587891387, "stress_GPa": [[0.8181, -0.0008, 0.0001], [-0.0008, 0.8171, -0.0001], [0.0001, -0.0001, -4.6224]], "total_site_moment_bohr_magnetons": 0.0, "start_made_by": "the ideal lattice", "start_angstrom": {"symbols": ["Ru", "Ru", "Ru", "Ru", "Ru", "Ru", "Ru", "Ru", "Ru", "Ru", "Ru", "Ru", "Ru", "Ru", "Ru", "Ru", "Ru", "Ru", "Ru", "Ru", "Ru", "Ru", "Ru", "Ru"], "cell": [[5.408, 0.0, 0.0], [2.704, 4.683465, 0.0], [-1.352, 0.780578, 12.786]], "positions": [[0.0, 0.0, 0.0], [6.76, 3.902888, 2.131], [1.352, 2.341733, 0.0], [5.408, 1.561155, 2.131], [2.704, 0.0, 0.0], [4.056, 3.902888, 2.131], [4.056, 2.341733, 0.0], [2.704, 1.561155, 2.131], [2.704, 4.683465, 4.262], [1.352, 3.902888, 6.393], [1.352, 2.341733, 4.262], [0.0, 1.561155, 6.393], [5.408, 4.683465, 4.262], [4.056, 3.902888, 6.393], [4.056, 2.341733, 4.262], [2.704, 1.561155, 6.393], [2.704, 4.683465, 8.524], [1.352, 3.902888, 10.655], [1.352, 2.341733, 8.524], [0.0, 1.561155, 10.655], [5.408, 4.683465, 8.524], [4.056, 3.902888, 10.655], [4.056, 2.341733, 8.524], [2.704, 1.561155, 10.655]]}, "relaxed_by_dft_angstrom": {"symbols": ["Ru", "Ru", "Ru", "Ru", "Ru", "Ru", "Ru", "Ru", "Ru", "Ru", "Ru", "Ru", "Ru", "Ru", "Ru", "Ru", "Ru", "Ru", "Ru", "Ru", "Ru", "Ru", "Ru", "Ru"], "cell": [[5.408, 0.0, 0.0], [2.704, 4.683465, 0.0], [-1.352, 0.780578, 12.786]], "positions": [[3.4e-05, -2e-05, 0.042559], [6.760016, 3.902878, 2.158645], [1.352034, 2.341713, 0.042559], [5.408016, 1.561146, 2.158645], [2.704034, -2e-05, 0.042559], [4.056016, 3.902878, 2.158645], [4.056034, 2.341713, 0.042559], [2.704016, 1.561146, 2.158645], [2.704011, 4.683459, 4.260442], [1.351989, 3.902894, 6.394558], [1.352011, 2.341726, 4.260442], [-1.1e-05, 1.561162, 6.394558], [5.408011, 4.683459, 4.260442], [4.055989, 3.902894, 6.394558], [4.056011, 2.341726, 4.260442], [2.703989, 1.561162, 6.394558], [2.703984, 4.683475, 8.496355], [1.351966, 3.902908, 10.612441], [1.351984, 2.341742, 8.496355], [-3.4e-05, 1.561175, 10.612441], [5.407984, 4.683475, 8.496355], [4.055966, 3.902908, 10.612441], [4.055984, 2.341742, 8.496355], [2.703966, 1.561175, 10.612441]]}}, {"cell": "close-packed stack, one Au, with no fault", "k_mesh": [17, 17, 6], "energy_eV": -148648.04816580008, "stress_GPa": [[0.242, -0.0, -0.0], [-0.0, 0.242, -0.0], [-0.0, -0.0, -1.1979]], "total_site_moment_bohr_magnetons": 0.0, "start_made_by": "the ideal lattice", "start_angstrom": {"symbols": ["Au", "Ru", "Ru", "Ru", "Ru", "Ru", "Ru", "Ru", "Ru", "Ru", "Ru", "Ru", "Ru", "Ru", "Ru", "Ru", "Ru", "Ru", "Ru", "Ru", "Ru", "Ru", "Ru", "Ru"], "cell": [[5.426, 0.0, 0.0], [2.713, 4.699054, 0.0], [0.0, 0.0, 12.831]], "positions": [[0.0, 0.0, 0.0], [6.7825, 3.915878, 2.1385], [1.3565, 2.349527, 0.0], [5.426, 1.566351, 2.1385], [2.713, 0.0, 0.0], [4.0695, 3.915878, 2.1385], [4.0695, 2.349527, 0.0], [2.713, 1.566351, 2.1385], [0.0, 0.0, 4.277], [6.7825, 3.915878, 6.4155], [1.3565, 2.349527, 4.277], [5.426, 1.566351, 6.4155], [2.713, 0.0, 4.277], [4.0695, 3.915878, 6.4155], [4.0695, 2.349527, 4.277], [2.713, 1.566351, 6.4155], [0.0, 0.0, 8.554], [6.7825, 3.915878, 10.6925], [1.3565, 2.349527, 8.554], [5.426, 1.566351, 10.6925], [2.713, 0.0, 8.554], [4.0695, 3.915878, 10.6925], [4.0695, 2.349527, 8.554], [2.713, 1.566351, 10.6925]]}, "relaxed_by_dft_angstrom": {"symbols": ["Au", "Ru", "Ru", "Ru", "Ru", "Ru", "Ru", "Ru", "Ru", "Ru", "Ru", "Ru", "Ru", "Ru", "Ru", "Ru", "Ru", "Ru", "Ru", "Ru", "Ru", "Ru", "Ru", "Ru"], "cell": [[5.426, 0.0, 0.0], [2.713, 4.699054, 0.0], [0.0, 0.0, 12.831]], "positions": [[0.0, -0.0, -0.0], [6.771261, 3.909389, 2.204208], [1.349664, 2.353474, 0.0], [5.426, 1.579329, 2.204208], [2.713, -0.007894, 0.0], [4.080739, 3.909389, 2.204208], [4.076336, 2.353474, 0.0], [2.713, 1.566351, 2.135686], [-0.0, -0.0, 4.295355], [6.781502, 3.915302, 6.4155], [1.359303, 2.347909, 4.284172], [5.426, 1.567504, 6.4155], [2.713, 0.003236, 4.284172], [4.070498, 3.915302, 6.4155], [4.066697, 2.347909, 4.284172], [2.713, 1.566351, 6.4155], [0.0, -0.0, 8.535645], [6.771261, 3.909389, 10.626792], [1.359303, 2.347909, 8.546828], [5.426, 1.579329, 10.626792], [2.713, 0.003236, 8.546828], [4.080739, 3.909389, 10.626792], [4.066697, 2.347909, 8.546828], [2.713, 1.566351, 10.695314]]}}, {"cell": "close-packed stack, one Au in layer 1 from a fault", "k_mesh": [17, 17, 6], "energy_eV": -148647.50110543263, "stress_GPa": [[0.9101, 0.0148, 0.042], [0.0148, 0.9272, -0.0242], [0.042, -0.0242, -4.8696]], "total_site_moment_bohr_magnetons": 0.0, "start_made_by": "the ideal lattice", "start_angstrom": {"symbols": ["Au", "Ru", "Ru", "Ru", "Ru", "Ru", "Ru", "Ru", "Ru", "Ru", "Ru", "Ru", "Ru", "Ru", "Ru", "Ru", "Ru", "Ru", "Ru", "Ru", "Ru", "Ru", "Ru", "Ru"], "cell": [[5.426, 0.0, 0.0], [2.713, 4.699054, 0.0], [-1.3565, 0.783176, 12.831]], "positions": [[0.0, 0.0, 0.0], [6.7825, 3.915878, 2.1385], [1.3565, 2.349527, 0.0], [5.426, 1.566351, 2.1385], [2.713, 0.0, 0.0], [4.0695, 3.915878, 2.1385], [4.0695, 2.349527, 0.0], [2.713, 1.566351, 2.1385], [2.713, 4.699054, 4.277], [1.3565, 3.915878, 6.4155], [1.3565, 2.349527, 4.277], [-0.0, 1.566351, 6.4155], [5.426, 4.699054, 4.277], [4.0695, 3.915878, 6.4155], [4.0695, 2.349527, 4.277], [2.713, 1.566351, 6.4155], [2.713, 4.699054, 8.554], [1.3565, 3.915878, 10.6925], [1.3565, 2.349527, 8.554], [-0.0, 1.566351, 10.6925], [5.426, 4.699054, 8.554], [4.0695, 3.915878, 10.6925], [4.0695, 2.349527, 8.554], [2.713, 1.566351, 10.6925]]}, "relaxed_by_dft_angstrom": {"symbols": ["Au", "Ru", "Ru", "Ru", "Ru", "Ru", "Ru", "Ru", "Ru", "Ru", "Ru", "Ru", "Ru", "Ru", "Ru", "Ru", "Ru", "Ru", "Ru", "Ru", "Ru", "Ru", "Ru", "Ru"], "cell": [[5.426, 0.0, 0.0], [2.713, 4.699054, 0.0], [-1.3565, 0.783176, 12.831]], "positions": [[-0.000168, 9.7e-05, -0.006409], [6.775652, 3.913695, 2.218222], [1.341662, 2.358093, 0.043475], [5.424467, 1.573374, 2.218222], [2.71211, -0.017042, 0.040507], [4.075215, 3.912579, 2.221002], [4.083814, 2.358818, 0.040507], [2.71367, 1.565964, 2.168351], [2.71407, 4.698436, 4.286319], [1.3561, 3.917993, 6.414054], [1.357845, 2.34875, 4.295891], [-0.002031, 1.56564, 6.414054], [5.424393, 4.69957, 4.289104], [4.070226, 3.915459, 6.427181], [4.068249, 2.350661, 4.289104], [2.715591, 1.564855, 6.396967], [2.712905, 4.699109, 8.512706], [1.354675, 3.860455, 10.604759], [1.356897, 2.349298, 8.527729], [0.047085, 1.595644, 10.604759], [5.426987, 4.700236, 8.521749], [4.074316, 3.913098, 10.659557], [4.06897, 2.348081, 8.521749], [2.665299, 1.593891, 10.60044]]}}, {"cell": "close-packed stack, one Au in layer 2 from a fault", "k_mesh": [17, 17, 6], "energy_eV": -148647.1389655247, "stress_GPa": [[1.024, 0.0188, -0.002], [0.0188, 1.0458, 0.0012], [-0.002, 0.0012, -5.5916]], "total_site_moment_bohr_magnetons": 0.0, "start_made_by": "the ideal lattice", "start_angstrom": {"symbols": ["Ru", "Au", "Ru", "Ru", "Ru", "Ru", "Ru", "Ru", "Ru", "Ru", "Ru", "Ru", "Ru", "Ru", "Ru", "Ru", "Ru", "Ru", "Ru", "Ru", "Ru", "Ru", "Ru", "Ru"], "cell": [[5.426, 0.0, 0.0], [2.713, 4.699054, 0.0], [-1.3565, 0.783176, 12.831]], "positions": [[0.0, 0.0, 0.0], [6.7825, 3.915878, 2.1385], [1.3565, 2.349527, 0.0], [5.426, 1.566351, 2.1385], [2.713, 0.0, 0.0], [4.0695, 3.915878, 2.1385], [4.0695, 2.349527, 0.0], [2.713, 1.566351, 2.1385], [2.713, 4.699054, 4.277], [1.3565, 3.915878, 6.4155], [1.3565, 2.349527, 4.277], [-0.0, 1.566351, 6.4155], [5.426, 4.699054, 4.277], [4.0695, 3.915878, 6.4155], [4.0695, 2.349527, 4.277], [2.713, 1.566351, 6.4155], [2.713, 4.699054, 8.554], [1.3565, 3.915878, 10.6925], [1.3565, 2.349527, 8.554], [-0.0, 1.566351, 10.6925], [5.426, 4.699054, 8.554], [4.0695, 3.915878, 10.6925], [4.0695, 2.349527, 8.554], [2.713, 1.566351, 10.6925]]}, "relaxed_by_dft_angstrom": {"symbols": ["Ru", "Au", "Ru", "Ru", "Ru", "Ru", "Ru", "Ru", "Ru", "Ru", "Ru", "Ru", "Ru", "Ru", "Ru", "Ru", "Ru", "Ru", "Ru", "Ru", "Ru", "Ru", "Ru", "Ru"], "cell": [[5.426, 0.0, 0.0], [2.713, 4.699054, 0.0], [-1.3565, 0.783176, 12.831]], "positions": [[0.054442, 0.034643, -0.038834], [6.781319, 3.91656, 2.138713], [1.353719, 2.285057, -0.038834], [5.432717, 1.562473, 2.172219], [2.653139, 0.03456, -0.037652], [4.069379, 3.924377, 2.171102], [4.072048, 2.348056, 0.057327], [2.705579, 1.562207, 2.171102], [2.724205, 4.704534, 4.34178], [1.356738, 3.915741, 6.417645], [1.357357, 2.337083, 4.34178], [-0.003507, 1.568376, 6.432092], [5.41726, 4.7041, 4.350539], [4.071027, 3.911981, 6.423443], [4.070532, 2.348931, 4.282681], [2.717139, 1.566978, 6.423443], [2.71472, 4.694111, 8.515853], [1.338401, 3.926328, 10.637778], [1.361641, 2.350509, 8.515853], [0.002434, 1.564946, 10.687917], [5.425235, 4.699496, 8.533039], [4.086809, 3.928722, 10.653452], [4.065137, 2.352046, 8.504112], [2.710531, 1.544939, 10.653452]]}}, {"cell": "close-packed stack, one Au in layer 3 from a fault", "k_mesh": [17, 17, 6], "energy_eV": -148646.91913121683, "stress_GPa": [[1.0677, 0.0118, 0.0224], [0.0118, 1.0813, -0.0129], [0.0224, -0.0129, -5.8425]], "total_site_moment_bohr_magnetons": 0.0, "start_made_by": "the ideal lattice", "start_angstrom": {"symbols": ["Ru", "Ru", "Ru", "Ru", "Ru", "Ru", "Ru", "Ru", "Au", "Ru", "Ru", "Ru", "Ru", "Ru", "Ru", "Ru", "Ru", "Ru", "Ru", "Ru", "Ru", "Ru", "Ru", "Ru"], "cell": [[5.426, 0.0, 0.0], [2.713, 4.699054, 0.0], [-1.3565, 0.783176, 12.831]], "positions": [[0.0, 0.0, 0.0], [6.7825, 3.915878, 2.1385], [1.3565, 2.349527, 0.0], [5.426, 1.566351, 2.1385], [2.713, 0.0, 0.0], [4.0695, 3.915878, 2.1385], [4.0695, 2.349527, 0.0], [2.713, 1.566351, 2.1385], [2.713, 4.699054, 4.277], [1.3565, 3.915878, 6.4155], [1.3565, 2.349527, 4.277], [-0.0, 1.566351, 6.4155], [5.426, 4.699054, 4.277], [4.0695, 3.915878, 6.4155], [4.0695, 2.349527, 4.277], [2.713, 1.566351, 6.4155], [2.713, 4.699054, 8.554], [1.3565, 3.915878, 10.6925], [1.3565, 2.349527, 8.554], [-0.0, 1.566351, 10.6925], [5.426, 4.699054, 8.554], [4.0695, 3.915878, 10.6925], [4.0695, 2.349527, 8.554], [2.713, 1.566351, 10.6925]]}, "relaxed_by_dft_angstrom": {"symbols": ["Ru", "Ru", "Ru", "Ru", "Ru", "Ru", "Ru", "Ru", "Au", "Ru", "Ru", "Ru", "Ru", "Ru", "Ru", "Ru", "Ru", "Ru", "Ru", "Ru", "Ru", "Ru", "Ru", "Ru"], "cell": [[5.426, 0.0, 0.0], [2.713, 4.699054, 0.0], [-1.3565, 0.783176, 12.831]], "positions": [[0.006046, -0.003491, 0.023411], [6.778332, 3.916163, 2.107154], [1.340864, 2.358554, 0.034448], [5.423669, 1.569818, 2.107154], [2.706793, -0.020479, 0.032118], [4.072876, 3.913929, 2.106299], [4.084132, 2.365141, 0.032118], [2.713516, 1.566053, 2.171803], [2.713724, 4.698636, 4.294846], [1.34296, 3.909528, 6.478647], [1.348975, 2.353871, 4.273441], [-0.001271, 1.581253, 6.478647], [5.425808, 4.690469, 4.272783], [4.083186, 3.907977, 6.481603], [4.076839, 2.353986, 4.272783], [2.714406, 1.56554, 6.411028], [2.712021, 4.699619, 8.542044], [1.347384, 3.894281, 10.647234], [1.361717, 2.346515, 8.531778], [0.014146, 1.585045, 10.647234], [5.427003, 4.704442, 8.534922], [4.078411, 3.910733, 10.66005], [4.065335, 2.345964, 8.534922], [2.701129, 1.573205, 10.633533]]}}], "run_times": ["r²SCAN lattice constants in the DFT code (2 atoms): 54 s on 16 vCPUs (Intel Xeon).", "r²SCAN equation of state in the DFT code (2 atoms): 19 s on 16 vCPUs (AMD EPYC).", "vibrations with the learned potential PET-OMat (96 atoms): 56 s on 16 vCPUs (AMD EPYC).", "search for sites, and vibrations, with the learned potential PET-OMat (96 atoms): 72 s on 16 vCPUs (AMD EPYC).", "r²SCAN relaxation, 4 runs (24 to 96 atoms): 39 to 252 s each on 16 vCPUs (AMD EPYC, Intel Xeon).", "r²SCAN relaxation, 4 runs (24 atoms): 171 to 726 s each on 60 vCPUs (AMD EPYC).", "search for states of lower symmetry with the learned potential PET-OMat (24 atoms): 25 s on 16 vCPUs (AMD EPYC)."]}